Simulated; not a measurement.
{"formula": "LiCoInF6", "space_group": "P4_2nm", "property": "band gap", "method": {"name": "HSE06, without phonons or spin–orbit coupling", "program": "dft", "known_error": "In our tests on 44 magnetic insulators of 3d metals, HSE06 missed the measured gap, mostly an edge of absorption, by 0.7 eV on average, and was usually too wide."}, "notes": ["Whether the gap is direct is judged in the zone of the magnetic cell, which is twice as large as the crystal's primitive cell and folds its bands.", "Excitations within a partly filled d shell can absorb light far below this gap.", "HSE06 with spin–orbit coupling isn't set up here for magnets.", "Spin–orbit coupling, which is left out, may change this gap.", "The remaining notes are on the crystal's structure and ground state.", "r²SCAN+U can choose the wrong magnetic order, or give one to a crystal that really has none."], "caution": "The crystal's structure or ground state is in some doubt; see the notes after the results.", "structure": {"cell": {"a": 4.759, "c": 9.519}, "sites": [["Li", "2a", 0, 0, 0], ["Co", "2a", 0, 0, 0.331], ["In", "2a", 0, 0, 0.6648], ["F", "4c", 0.1915, 0.1915, 0.1639], ["F", "4c", 0.1982, 0.1982, 0.4961], ["F", "4c", 0.1993, 0.1993, 0.8325]], "relaxed_in": "r²SCAN+U (U = 2.3 eV on Co)", "starting_structure": "a calculated one from the Alexandria database"}, "values": {"band_gap_eV": 4.44, "gap_type": "direct", "least_direct_gap_eV": 4.44, "band_gap_with_spin_orbit_eV": null, "sizes_of_the_largest_moments_within_atomic_spheres_μB": {"Co": 2.66}}, "ground_state": {"method": "r²SCAN+U", "program": "dft", "energy_above_hull_meV_per_atom": 7, "band_gap_eV": 3.57, "magnetic_order": "antiferromagnetic", "kind_of_order_is_decided_in_this_method": false}, "notes_on_the_results": {"notes": ["The remaining notes are on the crystal's structure and ground state.", "The magnetic order is undecided, since the lowest states are too close to rank with confidence.", "The gap depends on the order: in r²SCAN+U and on the same k-points, another state, with a net moment of 3.0 μB per formula unit, has a gap that is 0.10 eV narrower."]}, "run_times": {"this_property": ["HSE06 single point with band energies (36 atoms, 12 k-points, bands at 4 k-points, spin-polarised): 49 s on 16 vCPUs (AMD EPYC)."]}}